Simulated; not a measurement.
{"formula": "U2I6Br", "space_group": "P1", "property": "band gap", "method": {"name": "HSE06, without phonons or spin–orbit coupling", "program": "dft", "known_error": "We have no test on such magnets, and in our tests on four magnetic dioxides of actinides HSE06 missed the measured gap by 0.3 eV on average."}, "notes": ["The least direct gap is taken within one spin.", "Spin–orbit coupling, which is left out, splits a partly filled f shell, and may change this gap markedly.", "Coordinates of k are in the reciprocal axes of the conventional cell.", "The remaining notes are on the crystal's structure and ground state.", "The ground state's moments on uranium are the spins alone, without the orbital moments that spin–orbit coupling brings. The real moments on uranium, and their order, may be quite different, or they may vanish.", "r²SCAN+U can choose the wrong magnetic order, or give one to a crystal that really has none."], "caution": "The crystal's structure or ground state is in some doubt; see the notes after the results.", "values": {"band_gap_eV": 0.69, "gap_type": "indirect", "valence_top_at": "zone-boundary point k = (0, 0.5, −0.5)", "conduction_bottom_at": "zone-boundary point k = (0, 0, 0.5)", "least_direct_gap_eV": 0.74, "least_direct_gap_at": "zone-boundary point k = (0, 0, 0.5)", "band_gap_with_spin_orbit_eV": null, "sizes_of_the_largest_moments_within_atomic_spheres_μB": {"U": 2.5}}, "structure": {"cell": {"a": 7.775, "b": 8.765, "c": 8.396, "alpha": 108.59, "beta": 116.5, "gamma": 88.38}, "sites": [["U", "1a", 0, 0, 0], ["U", "1a", 0.2812, 0.1557, 0.5772], ["I", "1a", -0.0078, 0.8371, 0.2771], ["I", "1a", -0.0167, 0.3154, 0.3026], ["I", "1a", 0.0262, 0.2269, 0.788], ["I", "1a", 0.4429, 0.0777, 0.2824], ["I", "1a", 0.5465, 0.4558, 0.8288], ["I", "1a", 0.546, -0.0671, 0.7831], ["Br", "1a", 0.0462, 0.7269, 0.7717]], "relaxed_in": "r²SCAN+U (U = 1 eV on uranium)", "starting_structure": "a calculated one from the Alexandria database"}, "ground_state": {"method": "r²SCAN+U", "program": "dft", "energy_above_hull_meV_per_atom": 50, "band_gap_eV": 0.32, "band_gap_with_spin_orbit_eV": 0.3, "magnetic_order": "ferromagnetic", "kind_of_order_is_decided_in_this_method": false}, "notes_on_the_results": {"notes": ["Both edges belong to the majority spin.", "HSE06 with spin–orbit coupling isn't set up here for magnets. The change that the coupling makes in r²SCAN+U would leave a gap of 0.67 eV, but what it does to this partly filled shell there needn't hold in HSE06.", "The remaining notes are on the crystal's structure and ground state.", "The crystal's relaxation moved far from the starting structure.", "The magnetic order is undecided, since the lowest states are too close to rank with confidence.", "The gap depends on the order: in r²SCAN+U and on the same k-points, another state, with opposed spins and no net moment, has a gap that is 0.08 eV wider."]}, "run_times": {"this_property": ["HSE06 single point with band energies, with its SCF unconverged, 2 runs (9 atoms, 18 k-points, bands at 6 k-points, spin-polarised): 2.4 to 2.6 min each on 16 vCPUs (Intel Xeon).", "PBEsol+U single point, 2 runs (9 atoms, 8 k-points, spin-polarised): 13 s to 2.5 min each on 4 vCPUs (AMD EPYC).", "PBEsol+U search for the lowest filling of the orbitals (9 atoms, 8 k-points, spin-polarised, light settings): 5.5 min on 4 vCPUs (AMD EPYC).", "HSE06 single point with band energies (9 atoms, 18 k-points, bands at 6 k-points, spin-polarised): 45 min on 16 vCPUs (Intel Xeon).", "Together these used 14 vCPU-hours."]}}